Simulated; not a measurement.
{"material": "HfO2 with Sc on 6.25% of the cation sites and compensating vacancies on 1.56% of the O sites, as a (111) film at +1% biaxial strain", "series": ["Fluorite oxides with 2 Sc on cation sites and 1 anion vacancy, in a cell of 32 formula units, as a (111) film at +1% strain: the host changes", "HfO2 with 2 X on cation sites and 1 anion vacancy, in a cell of 32 formula units, as a (111) film at +1% strain: the element X changes", "HfO2 with 2 Sc on cation sites and 1 anion vacancy, in a cell of 32 formula units, as a (111) film: the strain changes"], "method": "Plane-wave PAW DFT in our DFT code, with static nuclei, in a neutral periodic cell of 32 formula units, Hf30Sc2O63. Structures were searched with the learned potential PET-MAD, which also proposed the steps, and relaxed on r²SCAN+rVV10's forces at the k-point (¼, ¼, ¼). Values in r²SCAN, PBEsol and LDA are each relaxed again in that functional, on its own lattice, and HSE06's are single points on the r²SCAN+rVV10 structures. Energies, gaps and charges are taken on four k-points that include Γ, after a search for lower electronic states, which also tries spin in the main method, and in the others if the gap is narrow. A gap is between the last filled and the first empty level there, a defect's included. The smooth cutoff is centred at 570 eV, or 510 eV in HSE06. The film is a bulk cell with no surfaces, whose plane is held at this strain from the same composition's stress-free polar phase (positive is tensile). It can stretch and shear out of that plane. The polar phase's long axis is a, its polar and spacer layers alternate along b, and its polar axis is c. Space groups are those of the pure oxides. The starting state was tested for a plateau by relaxing its atoms further, towards 0.001 eV/Å, and then its cell if they moved, and any fall of over 0.5 meV per formula unit was kept. The reversed states and any minimum on a route weren't tested so. The cations are in one fixed quasi-random arrangement. Coordinations are Hoppe's effective ones, with their weighted bond lengths. The dopants' and vacancies' sites aren't searched again in the reversed state, so it can differ in energy. Uniform reversal is a climbing elastic band on which the rows of anions along c are held in step, as is the ions' net shift along a and b. The atoms are otherwise free. A barrier is its top over the starting state. That top wasn't tested for a second unstable direction, so a lower way may lie beside it. The polarisation is half the charge that a reversal moves along c, by Berry phases. Those phases, and the images' and the reversed state's energies, are at (¼, ¼, ¼). The steepest slope is the field along c at which the band's own path would run downhill throughout. Nothing is relaxed in a field, so it only estimates the intrinsic coercive field. Real films switch by nuclei and moving walls, at lower fields. The free path holds no atoms, and its barrier depends on the cell's size. It was searched with PET-MAD, on which its way between the saddles rests. The other methods have only the saddle that is highest in the main one.", "known_errors": ["The checks against measurements give mean differences, for r²SCAN+rVV10 unless another method is named. Our marks were set beforehand. A value's is in brackets, and changes between compositions or stresses have to be within 50% of their size, with 80% going the right way.", "The polarisation by the tetragonal route, against spontaneous ones inferred from Y-doped HfO2 films: 12% off on 3 values (mark 20%). This met our marks.", "That polarisation, against √3 times the remanent one of (111) HfO2 films with Ce, Y or Zr: 2.1 times as large on 5 values (mark 20%); the changes are 46% off; 2 of 2 go the right way. This missed our marks. A remanent value counts only the part of a film that is polar and switches.", "The steepest slope of a uniform reversal's energy against its polarisation, on the route where it's least, against the coercive fields along c of (111) HfO2 films with Ce, Y or Zr: 7.7 times as large on 5 values (mark 50%). This missed our marks. Films switch by nuclei and moving walls.", "Barriers have no measured values. Other dopants weren't checked, nor the effects of vacancies or strain.", "VASP's r²SCAN+rVV10 differs by 4% on 22 barriers (of 74 meV per formula unit on average).", "In undoped crystals, on 24 barriers (of 106 meV per formula unit on average), the differences from the RPA are 5% for r²SCAN+rVV10, 7% for r²SCAN, 5% for PBEsol, 9% for LDA and 12% for HSE06.", "The free path is searched twice, the second time harder, and the lower sound one is kept. ", "Our DFT code warns that the Berry phases' mesh is coarse, but 2×2×4 k-points changed 15 polarisations by 0.3% at most.", "Another quasi-random arrangement of the dopants changed 48 uniform barriers by 11% on average, and 37 meV per formula unit at most."], "starting_state": {"r²SCAN+rVV10": {"a_b_c_A": [5.244, 5.035, 5.079], "angles_deg": [90.7, 90.7, 90.7], "volume_per_cation_site_A3": 33.52, "by_element": {"Sc": {"coordination": 6.1, "bond_A": 2.14, "bader_charge_e": 2.12}, "Hf": {"coordination": 6.7, "bond_A": 2.134, "bader_charge_e": 2.73}, "O": {"coordination": 3.4, "bond_A": 2.134, "bader_charge_e": -1.37}}, "mean_anion_shifts_from_fluorite_A": {"tetragonal_along_a": 0.343, "polar_along_c": 0.263, "antipolar_along_c": 0.266}, "mean_stress_in_the_plane_GPa": 3.7}, "gap_eV": {"r²SCAN+rVV10": 3.93, "HSE06": 5.1}}, "uniform_reversal": {"by the tetragonal structure": {"motion": "The threefold oxygens go back through their fluorite sites, and the same layers end polar.", "barrier_meV_per_formula_unit": {"r²SCAN+rVV10": 62.8, "r²SCAN": 63.7, "PBEsol": 59.7, "LDA": 57.9, "HSE06": 61.2}, "polarisation_uC_per_cm2": {"r²SCAN+rVV10": 48.2, "r²SCAN": 46.4, "PBEsol": 48.6, "LDA": 50.9}, "steepest_slope_as_a_field_there_and_back_MV_per_cm": {"r²SCAN+rVV10": [15.5, 14.6], "r²SCAN": [14.5, 15.0], "PBEsol": [14.6, 14.0], "LDA": [14.5, 14.0]}, "reversed_state's_energy_meV_per_formula_unit": {"r²SCAN+rVV10": 6.9, "r²SCAN": 7.1, "PBEsol": 6.4, "LDA": 6.3}, "r²SCAN+rVV10": {"tetragonal_minimum": "a distorted one, in which only 69% of the Hf and Zr that could have eight bonds keep them", "polarisation_normal_to_the_film_uC_per_cm2": 27.7, "anions'_mean_travel_against_the_cations_A": 0.527, "effective_charge_of_an_anion_over_that_travel_e": -1.94, "images": {"charge_switched_uC_per_cm2": [0.0, 6.4, 13.2, 21.4, 31.3, 39.3, 44.8, 53.9, 65.5, 74.7, 82.6, 89.6, 96.3], "energy_meV_per_formula_unit": [0.0, 9.5, 30.8, 51.3, 58.1, 54.4, 50.5, 56.3, 62.6, 55.9, 37.1, 16.3, 6.9], "largest_force_left_eV_per_A": 0.04}}, "top": {"r²SCAN+rVV10": {"a_b_c_A": [5.207, 5.069, 5.054], "angles_deg": [90.6, 91.4, 90.8], "volume_per_cation_site_A3": 33.34, "by_element": {"Sc": {"coordination": 6.2, "bond_A": 2.14, "bader_charge_e": 2.12}, "Hf": {"coordination": 6.3, "bond_A": 2.125, "bader_charge_e": 2.73}, "O": {"coordination": 3.2, "bond_A": 2.127, "bader_charge_e": -1.37}}, "mean_anion_shifts_from_fluorite_A": {"tetragonal_along_a": 0.287, "polar_along_c": -0.089, "antipolar_along_c": -0.082}, "mean_stress_in_the_plane_GPa": 1.9}, "gap_eV": {"r²SCAN+rVV10": 4.51, "HSE06": 5.67}}}, "with the layers changing roles": {"motion": "The spacer layers turn polar as the polar ones turn into spacers. Halfway is the Pbcn structure, or the tetragonal one where the antipolar shift vanishes.", "barrier_meV_per_formula_unit": {"r²SCAN+rVV10": 92.9, "r²SCAN": 69.4, "PBEsol": 87.8, "HSE06": 62.4}, "HSE06_along_the_band": {"about": "The r²SCAN+rVV10 top is image 7, where the start is 0. HSE06 was run on each inner image whose r²SCAN+rVV10 energy over the start is positive and exceeds 80% of HSE06's at that top, and its highest counts as its top. Its own path wasn't relaxed.", "energy_by_image_meV_per_formula_unit": {"3": 45.9, "4": 54.0, "5": 56.8, "6": 59.1, "7": 62.4, "8": 62.3, "9": 53.7}}, "another_way": "In r²SCAN+rVV10 this band keeps an antipolar shift halfway, as the Pbcn structure does. A second band to the same state, begun by the tetragonal structure, has a barrier of 61.8 meV per formula unit. So this route's other values aren't for the lowest way to that state.", "polarisation_uC_per_cm2": {"r²SCAN+rVV10": 47.7, "r²SCAN": 45.9, "PBEsol": 48.2, "LDA": 50.6}, "steepest_slope_as_a_field_there_and_back_MV_per_cm": {"r²SCAN+rVV10": [17.5, 16.0], "r²SCAN": [14.5, 14.1], "PBEsol": [17.0, 15.6]}, "reversed_state's_energy_meV_per_formula_unit": {"r²SCAN+rVV10": 8.7, "r²SCAN": 8.1, "PBEsol": 9.4, "LDA": 10.7}, "no_field": "In LDA the band takes another way, or is too irregular for one.", "antipolar_shift_near_halfway_A": {"r²SCAN+rVV10": 0.28, "r²SCAN": 0.31, "PBEsol": 0.27, "LDA": 0.02}, "r²SCAN+rVV10": {"polarisation_normal_to_the_film_uC_per_cm2": 27.4, "anions'_mean_travel_against_the_cations_A": 0.522, "effective_charge_of_an_anion_over_that_travel_e": -1.94, "images": {"charge_switched_uC_per_cm2": [0.0, 7.6, 15.8, 23.8, 31.4, 38.8, 46.0, 51.2, 61.5, 71.0, 80.1, 88.3, 95.3], "energy_meV_per_formula_unit": [0.0, 12.4, 41.0, 66.7, 81.4, 88.6, 92.1, 93.0, 86.8, 71.3, 47.7, 20.7, 8.7], "largest_force_left_eV_per_A": 0.04}}, "top": {"r²SCAN+rVV10": {"a_b_c_A": [5.428, 4.993, 5.148], "angles_deg": [90.4, 87.9, 89.1], "volume_per_cation_site_A3": 34.85, "by_element": {"Sc": {"coordination": 5.3, "bond_A": 2.086, "bader_charge_e": 2.12}, "Hf": {"coordination": 5.8, "bond_A": 2.09, "bader_charge_e": 2.73}, "O": {"coordination": 3.0, "bond_A": 2.092, "bader_charge_e": -1.37}}, "mean_anion_shifts_from_fluorite_A": {"tetragonal_along_a": 0.431, "polar_along_c": -0.019, "antipolar_along_c": 0.274}, "mean_stress_in_the_plane_GPa": 0.4}, "gap_eV": {"r²SCAN+rVV10": 4.22, "HSE06": 5.37}}}, "across the cation planes": {"motion": "The threefold oxygens go on through a plane of cations, by the Pbcm structure. That moves charge the opposite way to the other two routes.", "barrier_meV_per_formula_unit": {"r²SCAN+rVV10": 172.7, "r²SCAN": 182.6, "PBEsol": 171.0, "LDA": 171.3, "HSE06": 197.7}, "polarisation_uC_per_cm2": {"r²SCAN+rVV10": 68.7, "r²SCAN": 69.8, "PBEsol": 68.3, "LDA": 68.0}, "steepest_slope_as_a_field_there_and_back_MV_per_cm": {"r²SCAN+rVV10": [19.2, 18.7], "r²SCAN": [19.6, 19.3], "PBEsol": [19.2, 18.9], "LDA": [20.5, 20.1]}, "reversed_state's_energy_meV_per_formula_unit": {"r²SCAN+rVV10": -1.1, "r²SCAN": -1.0, "PBEsol": -1.1, "LDA": -1.3}, "r²SCAN+rVV10": {"polarisation_normal_to_the_film_uC_per_cm2": 39.5, "anions'_mean_travel_against_the_cations_A": 0.72, "effective_charge_of_an_anion_over_that_travel_e": -2.03, "images": {"charge_switched_uC_per_cm2": [0.0, 7.7, 18.4, 32.2, 49.1, 67.8, 87.0, 104.4, 118.8, 129.8, 137.4], "energy_meV_per_formula_unit": [0.0, 10.3, 46.5, 101.0, 151.3, 172.5, 151.7, 101.3, 46.1, 9.3, -1.1], "largest_force_left_eV_per_A": 0.05}}, "top": {"r²SCAN+rVV10": {"a_b_c_A": [5.282, 4.988, 5.012], "angles_deg": [92.0, 91.0, 90.8], "volume_per_cation_site_A3": 32.99, "by_element": {"Sc": {"coordination": 5.3, "bond_A": 2.09, "bader_charge_e": 2.1}, "Hf": {"coordination": 6.1, "bond_A": 2.118, "bader_charge_e": 2.72}, "O": {"coordination": 3.1, "bond_A": 2.104, "bader_charge_e": -1.36}}, "mean_anion_shifts_from_fluorite_A": {"tetragonal_along_a": 0.344, "polar_along_c": 0.61, "antipolar_along_c": 0.611}, "mean_stress_in_the_plane_GPa": 4.3}, "gap_eV": {"r²SCAN+rVV10": 3.86, "HSE06": 4.95}}}}, "easiest_uniform_route": {"r²SCAN+rVV10": "with the layers changing roles or by the tetragonal structure (within 2 meV)", "note": "r²SCAN+rVV10 counts the second band with the layers changing roles. The other methods have only the first bands."}, "lowest_free_path_found": {"search": "PET-MAD relaxed 14 paths, towards 3 reversed states. The one that was kept, by its r²SCAN+rVV10 top, began as the route across the cation planes, taken by single rows of oxygen. It has 8 high summits in PET-MAD, of which r²SCAN+rVV10 refined 2. No path began from the second, lower band with the layers changing roles, which might have led to a lower one.", "barrier_meV_per_formula_unit": {"r²SCAN+rVV10": 41.0, "r²SCAN": 39.0, "PBEsol": 33.9, "LDA": 37.5, "HSE06": 46.1}, "PET-MAD": {"deepest_well_on_the_way_under_both_polar_states_meV_per_formula_unit": 32}, "r²SCAN+rVV10": {"barrier_eV_per_cell": 1.31, "barrier_over_the_lowest_uniform_one": 0.66, "rows_of_oxygen_at_the_top": {"under a fifth of the way": 3, "on their way": 5, "over four fifths of the way": 0}}, "top": {"r²SCAN+rVV10": {"a_b_c_A": [5.276, 4.986, 5.068], "angles_deg": [91.4, 90.4, 90.9], "volume_per_cation_site_A3": 33.31, "by_element": {"Sc": {"coordination": 6.2, "bond_A": 2.129, "bader_charge_e": 2.11}, "Hf": {"coordination": 6.6, "bond_A": 2.124, "bader_charge_e": 2.72}, "O": {"coordination": 3.4, "bond_A": 2.121, "bader_charge_e": -1.36}}, "mean_anion_shifts_from_fluorite_A": {"tetragonal_along_a": 0.318, "polar_along_c": 0.52, "antipolar_along_c": 0.518}, "mean_stress_in_the_plane_GPa": 0.0}, "gap_eV": {"r²SCAN+rVV10": 4.19, "HSE06": 5.38}}}, "changes": {"from": "HfO2 with Sc on 6.25% of the cation sites and compensating vacancies on 1.56% of the O sites, as a (111) film at 0% biaxial strain", "the barrier to uniform reversal by the tetragonal structure, in meV per formula unit": {"r²SCAN+rVV10": -4.7, "r²SCAN": -4.4, "PBEsol": -3.7, "LDA": -2.8, "HSE06": -2.5, "methods_agree_on_the_sign": "yes"}, "the barrier to uniform reversal with the layers changing roles, in meV per formula unit": "Not compared, as the two cases' bands pass by different structures halfway.", "the barrier to uniform reversal across the cation planes, in meV per formula unit": {"r²SCAN+rVV10": 4.3, "r²SCAN": 4.0, "PBEsol": 3.4, "LDA": 3.8, "HSE06": 4.4, "methods_agree_on_the_sign": "yes"}, "the barrier on the lowest free path found, in meV per formula unit": {"r²SCAN+rVV10": -3.1, "r²SCAN": -3.6, "PBEsol": -5.8, "LDA": -5.3, "HSE06": 5.9, "methods_agree_on_the_sign": "no"}, "the polarisation that reverses by the tetragonal structure, in μC/cm²": {"r²SCAN+rVV10": -2.1, "r²SCAN": -2.3, "PBEsol": -2.2, "LDA": -2.0, "methods_agree_on_the_sign": "yes"}, "the polarisation that reverses across the cation planes, in μC/cm²": {"r²SCAN+rVV10": 1.2, "r²SCAN": 1.3, "PBEsol": 1.1, "LDA": 1.0, "methods_agree_on_the_sign": "yes"}}, "r²SCAN+rVV10_structure_at_the_top_by_the_tetragonal_structure": {"cell_A": [[10.413, -0.001, -0.104], [-0.14, 10.137, -0.104], [-0.14, -0.001, 10.108]], "fractional_positions": {"Sc": "0.9903 0.0119 0.0329; 0.2449 0.5164 0.2838", "Hf": "0.9948 0.0026 0.5251; 0.0140 0.2582 0.2667; 0.9990 0.2552 0.7773; 0.9950 0.5130 0.0321; 0.9935 0.4998 0.5221; 0.0113 0.7607 0.2665; 0.0052 0.7537 0.7800; 0.2522 0.0008 0.2683; 0.2555 0.9923 0.7648; 0.2337 0.2332 0.0058; 0.2347 0.2455 0.5237; 0.2567 0.5016 0.7715; 0.2477 0.7416 0.0209; 0.2384 0.7411 0.5249; 0.4896 0.0092 0.0241; 0.4909 0.0059 0.5253; 0.5067 0.2455 0.2821; 0.5047 0.2505 0.7757; 0.5113 0.5108 0.0129; 0.4941 0.5011 0.5184; 0.5037 0.7470 0.2704; 0.5109 0.7530 0.7648; 0.7547 0.9999 0.2741; 0.7634 0.0037 0.7734; 0.7408 0.2458 0.0294; 0.7466 0.2425 0.5258; 0.7508 0.4986 0.2755; 0.7613 0.5072 0.7745; 0.7462 0.7553 0.0244; 0.7482 0.7468 0.5196", "O": "0.1431 0.1281 0.1489; 0.0959 0.1231 0.3940; 0.1469 0.1108 0.6422; 0.1012 0.1204 0.8971; 0.1157 0.3759 0.1299; 0.1530 0.3732 0.3885; 0.0861 0.3559 0.6284; 0.1595 0.3606 0.8711; 0.1435 0.6310 0.1470; 0.0971 0.6255 0.3970; 0.1481 0.6092 0.6438; 0.1064 0.6152 0.8965; 0.1009 0.8774 0.1363; 0.1628 0.8714 0.3864; 0.0935 0.8602 0.6335; 0.1687 0.8547 0.8761; 0.3897 0.1541 0.1386; 0.3498 0.1389 0.3955; 0.3954 0.1316 0.6485; 0.3495 0.1216 0.8933; 0.4051 0.3969 0.3575; 0.3412 0.3846 0.6298; 0.4012 0.3745 0.9047; 0.3951 0.6115 0.1420; 0.3530 0.6484 0.3938; 0.3981 0.6288 0.6433; 0.3604 0.6306 0.8929; 0.3433 0.8906 0.1226; 0.4177 0.9018 0.3637; 0.3449 0.8837 0.6224; 0.4185 0.8892 0.8713; 0.6400 0.1171 0.1508; 0.6028 0.1147 0.4001; 0.6460 0.1195 0.6518; 0.5997 0.1262 0.9018; 0.5832 0.3668 0.1361; 0.6556 0.3610 0.3869; 0.5870 0.3636 0.6325; 0.6569 0.3753 0.8892; 0.6508 0.6191 0.1409; 0.5981 0.6126 0.3880; 0.6502 0.6166 0.6401; 0.6096 0.6248 0.8879; 0.5890 0.8618 0.1214; 0.6627 0.8522 0.3701; 0.5933 0.8630 0.6199; 0.6660 0.8658 0.8751; 0.8879 0.1387 0.1542; 0.8472 0.1145 0.4092; 0.8983 0.1267 0.6507; 0.8484 0.1430 0.8973; 0.8480 0.3878 0.1355; 0.9024 0.3704 0.3884; 0.8413 0.3784 0.6425; 0.9123 0.3950 0.8867; 0.8958 0.6329 0.1573; 0.8462 0.6127 0.4100; 0.9013 0.6252 0.6554; 0.8577 0.6373 0.9051; 0.8478 0.8854 0.1390; 0.9077 0.8723 0.3905; 0.8453 0.8813 0.6362; 0.9142 0.8929 0.8839"}}, "notes_on_the_results": {"doubts": ["In LDA the band with the layers changing roles settled on another way than in r²SCAN+rVV10, so its top (56.5 meV per formula unit) isn't counted as this route's barrier."]}, "run_times": ["tighter r²SCAN+rVV10 relaxations of the phases in our DFT code, 6 runs (95 atoms): 63 to 164 s each on 8 vCPUs (AMD EPYC 9755, Intel Xeon).", "one route's r²SCAN+rVV10 relaxations and elastic bands in our DFT code, with starts and steps from PET-MAD, 5 runs (95 atoms): 721 to 1,211 s each on 8 vCPUs (AMD EPYC 9755).", "a search for paths with PET-MAD, and its r²SCAN+rVV10 saddles in our DFT code, 2 runs (95 atoms): 1,219 to 1,706 s each on 16 vCPUs (AMD EPYC 9755, Intel Xeon 6975P-C).", "r²SCAN+rVV10 single points in our DFT code, with a search for lower electronic states and Bader charges (95 atoms): 2,238 s on 8 vCPUs (AMD EPYC 9755).", "the phases, bands and saddle relaxed again in r²SCAN, in our DFT code, with steps from PET-MAD (95 atoms): 2,849 s on 8 vCPUs (AMD EPYC 9755).", "tighter r²SCAN relaxations of the phases in our DFT code (95 atoms): 408 s on 8 vCPUs (AMD EPYC 9755).", "r²SCAN single points in our DFT code, with a search for lower electronic states (95 atoms): 858 s on 8 vCPUs (AMD EPYC 9755).", "the phases, bands and saddle relaxed again in PBEsol, in our DFT code, with steps from PET-MAD (95 atoms): 1,507 s on 8 vCPUs (AMD EPYC 9755).", "tighter PBEsol relaxations of the phases in our DFT code (95 atoms): 214 s on 8 vCPUs (AMD EPYC 9755).", "PBEsol single points in our DFT code, with a search for lower electronic states (95 atoms): 243 s on 8 vCPUs (AMD EPYC 9755).", "the phases, bands and saddle relaxed again in LDA, in our DFT code, with steps from PET-MAD (95 atoms): 2,237 s on 8 vCPUs (AMD EPYC 9755).", "tighter LDA relaxations of the phases in our DFT code (95 atoms): 248 s on 8 vCPUs (AMD EPYC 9755).", "LDA single points in our DFT code, with a search for lower electronic states (95 atoms): 192 s on 8 vCPUs (AMD EPYC 9755).", "HSE06 single points in our DFT code, with a search for lower electronic states, 2 runs (95 atoms): 65 to 77 s each on one H100.", "r²SCAN+rVV10 single points in our DFT code, with a search for lower electronic states and Berry phases (95 atoms): 2,854 s on 8 vCPUs (AMD EPYC 9755).", "r²SCAN single points in our DFT code, with a search for lower electronic states and Berry phases (95 atoms): 3,296 s on 8 vCPUs (AMD EPYC 9755).", "PBEsol single points in our DFT code, with a search for lower electronic states and Berry phases (95 atoms): 740 s on 8 vCPUs (AMD EPYC 9755).", "LDA single points in our DFT code, with a search for lower electronic states and Berry phases (95 atoms): 637 s on 8 vCPUs (AMD EPYC 9755).", "r²SCAN+rVV10 single points in our DFT code, with a search for lower electronic states (95 atoms): 239 s on 8 vCPUs (AMD EPYC 9755)."]}